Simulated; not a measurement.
{"formula": "HfPtAl2", "space_group": "Cmcm", "property": "optical response and colour of a metal", "method": {"name": "r²SCAN", "program": "dft", "known_error": "In our tests on 21 metals, its reflectance near 633 nm missed the measured one by 4 percentage points in the median, but by 19 to 28 in copper, TiN and AuAl₂, and in an earlier test by 38 in VN."}, "notes": ["The spectrum is that of independent particles, without local fields or spin–orbit coupling. The free electrons' damping isn't calculated, but taken as 0.1 eV. The transitions between bands are smeared by 0.1 eV, and their lifetimes, which would smooth peaks and dips, are left out.", "A reflectance is a flat surface's at normal incidence, and the colour is that of its mirror reflection in daylight. They and ε are means over polarisations. The film is free-standing and has that mean ε, and the sunlight is AM1.5G. The sphere is far smaller than the wavelength, and a value for a range is a mean over photon energy.", "The lowest plasmon is taken as the first energy at which ε₁ rises through zero with an ε₂ under 2, or under 5 if that zero is sharp. The strongest peak of energy loss can lie far higher. Over 8 eV ε₁ often grazes zero, so the plasmon can be many eV wide, and another zero could have counted. Its energy hasn't been tested against measurement."], "values": {"unscreened_plasma_energy_of_free_electrons_eV": 4.16, "least_unscreened_plasma_energy_over_polarisations_eV": 3.9, "polarisation_of_plasmon_and_onset": "along b", "lowest_plasmon_eV": 18.44, "interband_onset_eV": null, "reflectance_percent": {"450 nm": 53, "550 nm": 54, "633 nm": 56, "650 nm": 56}, "permittivity_at_633_nm": {"ε1": -0.08, "ε2": 24}, "interband_ε2": {"0.5 eV": 23, "0.75 eV": 24, "1 eV": 22, "1.25 eV": 26, "1.5 eV": 32, "2 eV": 23, "3 eV": 13, "5 eV": 10}, "plasmonic_quality_−ε1/ε2_at_633_nm": 0.0, "colour_CIELAB": {"L*": 79, "a*": 0, "b*": 2, "C*": 2}, "sunlight_absorbed_by_an_opaque_piece_percent": 44, "daylight_through_a_10_nm_film_percent": 21, "width_of_hyperbolic_range_eV": 0.0, "absorption_of_a_small_sphere_in_water_um2_per_um3": {"400 to 700 nm": 15, "700 to 1350 nm": 4.4}, "mean_interband_ε2_from_800_to_2500_nm": 25}, "structure": {"cell": {"a": 4.183, "b": 9.767, "c": 6.591}, "sites": [["Hf", "4c", 0, 0.0698, 0.25], ["Pt", "4c", 0, 0.7893, 0.25], ["Al", "8f", 0, 0.3672, 0.0498]], "relaxed_in": "r²SCAN", "starting_structure": "a calculated one from the Alexandria database"}, "ground_state": {"method": "r²SCAN", "program": "dft", "energy_above_hull_meV_per_atom": 49, "magnetic_order": "none"}, "notes_on_the_results": {"notes": ["The free electrons' plasma energy is 4.16 eV (4.1 along a, 4.4 along b and 3.9 along c). The plasmon is given for light polarised along b, where the crystal conducts best. That polarisation's ε₁ first rises through zero at 0.96 eV, but with an ε₂ of 20 that is too damped to count as a plasmon. The lowest zero that is sharp, or has little loss, is the plasmon at 18.44 eV.", "Up to 8 eV, the mean ε₂ of the transitions between bands has a local peak of 32 at 1.5 eV. For light polarised along b, the ε₂ of the transitions between bands is already over 1 at 0.3 eV, the lowest energy that is looked at, so no onset is given. A clear window, in which it stays under 1 just above the plasmon, is looked for only where the plasmon lies under 5 eV.", "At 633 nm, by axis, ε is 0.82 + 19i along a, 1.0 + 28i along b and −2.1 + 26i along c. Depending on the polarisation, it reflects 52% along a, 58% along b and 59% along c, a contrast of 7 points.", "The absorption of a small sphere of it in water has no strong, clear peak between 0.5 and 5 eV, but rises to 46 μm² per μm³ by 5 eV. The sphere's plasmon needs ε₁ near −3.5 and a small ε₂.", "From 1.71 eV to 4.35 eV, ε₁ is negative for one polarisation and positive for another, and that is the widest of several such stretches. But to count as hyperbolic it has to be larger in size than ε₂ in both, and no such range is 0.05 eV wide. Within that stretch it comes nearest at 3.00 eV, where ε is 3.6 + 12i along a, −3.7 + 8.9i along b and −4.9 + 17i along c."]}, "run_times": {"this_property": ["r²SCAN single point with independent-particle optics (8 atoms, 540 k-points, 270-point k-mesh for the optics, 113 bands, k·p interpolation between the k-points): 1.9 min on 4 vCPUs (AMD EPYC)."]}}